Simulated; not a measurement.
{"formula": "La2AuSb4", "space_group": "P-4m2", "property": "Mössbauer parameters", "of": {"nucleus": "121Sb"}, "method": {"name": "r²SCAN+rVV10", "program": "dft", "known_error": "In our tests its isomer shifts missed 16 measured ones by 0.5 mm/s on average, and its quadrupole couplings missed 83 measured ones of various elements, three of them Sb's, by 10% in the median."}, "notes": ["The parameters are for atoms at rest. Velocities are for the γ ray of 37.13 keV. The coupling is eQVzz, for the ground level's tabulated quadrupole moment Q of −543 mb (Stone, IAEA, INDC(NDS)-0833, 2021). A site's number counts its element's sites in the structure's order.", "The isomer shift is against InSb, from the density at the nucleus by a straight line that is fitted to the measured shifts of 16 sites. In our tests that line put InSb itself at +0.47 mm/s, and not at zero. How well it ranks similar crystals hasn't been tested.", "Spin–orbit coupling is left out, which can move the gradients at and beside Au and Sb. In our tests it moved some heavy elements' by next to nothing, and Bi's in Bi₂Se₃ by over half."], "structure": {"cell": {"a": 4.492, "c": 10.004}, "sites": [["La", "2g", 0, 0.5, 0.2412], ["Au", "1a", 0, 0, 0], ["Sb", "1c", 0.5, 0.5, 0.5], ["Sb", "1d", 0, 0, 0.5], ["Sb", "2g", 0, 0.5, 0.8497]], "relaxed_in": "r²SCAN+rVV10", "starting_structure": "a calculated one from the Alexandria database"}, "values": {"sites": {"Sb1": {"isomer_shift_mm_per_s": -1.24, "quadrupole_coupling_mm_per_s": 18.25, "Vzz_1e21_V_per_m2": -41.6, "asymmetry": 0, "Vzz_axis": "along c"}, "Sb2": {"isomer_shift_mm_per_s": -1.4, "quadrupole_coupling_mm_per_s": 17.64, "Vzz_1e21_V_per_m2": -40.2, "asymmetry": 0, "Vzz_axis": "along c"}, "Sb3": {"isomer_shift_mm_per_s": 0.42, "quadrupole_coupling_mm_per_s": 9.25, "Vzz_1e21_V_per_m2": -21.1, "asymmetry": 0.74, "Vzz_axis": "at right angles to c"}}, "mean_isomer_shift_mm_per_s": -0.45}, "ground_state": {"method": "r²SCAN+rVV10", "program": "dft", "energy_above_hull_meV_per_atom": 22, "magnetic_order": "none"}, "notes_on_the_results": {"notes": ["By Löwdin's projections, Sb1's valence shell holds 1.69 s and 3.37 p electrons, of which the p orbital along the axis of Vzz holds 1.38 electrons, and the two across it 1.00 each on average; Sb2's valence shell holds 1.69 s and 3.36 p electrons, of which the p orbital along the axis of Vzz holds 1.37 electrons, and the two across it 0.99 each on average; Sb3's valence shell holds 1.62 s and 3.68 p electrons, of which the p orbital along the axis of Vzz holds 1.32 electrons, and the two across it 1.18 each on average. These counts move charge from anions to cations, so they compare only between sites with like neighbours, and to about 0.03 electron. In our tests such counts followed large changes of a gradient, but not always those of about 10%. In a few test crystals an s electron was worth about −19 mm/s of shift, and a p electron +1."]}, "run_times": {"this_property": ["r²SCAN+rVV10 single point with electric field gradients, 2 runs (7 atoms): 14 s (968 k-points) and 20 s (1,960 k-points) on 16 vCPUs (AMD EPYC).", "r²SCAN+rVV10 single point (7 atoms, 432 k-points): 28 s on 4 vCPUs (AMD EPYC).", "Together these used 11 vCPU-minutes."]}}